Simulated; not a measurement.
{"formula": "Mg2Pd5Sb", "space_group": "Pbam", "property": "plasma frequency and Fermi velocity", "method": {"name": "r²SCAN", "program": "The DFT code and BoltzTraP2 26.3.1", "known_error": "In our tests on 28 metals, its plasma frequencies missed the measured ones by 13% in the median and were mostly too high, most of all in the magnets Fe and FeSn, at 1.7 and 2.6 times the measured."}, "notes": ["BoltzTraP2 interpolated the bands from 972 irreducible k-points. The sums over the Fermi surface are at 300 K, without spin–orbit coupling. The plasma frequency is Drude's, unscreened. All electrons are taken to have one mean free path λ, which isn't calculated. Correlations that make electrons heavier are left out."], "structure": {"cell": {"a": 5.555, "b": 10.901, "c": 4.213}, "sites": [["Mg", "4g", 0.1757, 0.1433, 0], ["Pd", "2b", 0, 0, 0.5], ["Pd", "4g", 0.1982, 0.3891, 0], ["Pd", "4h", 0.0694, 0.7442, 0.5], ["Sb", "2d", 0, 0.5, 0.5]], "relaxed_in": "r²SCAN", "starting_structure": "a calculated one from the Alexandria database"}, "values": {"plasma_frequency_eV": 3.57, "rms_fermi_velocity_1e5_m_per_s": 4.38, "resistivity_times_mean_free_path_1e-16_ohm_m2": 18.7, "lowest_plasma_frequency_eV": 3.22, "highest_plasma_frequency_eV": 3.84, "resistivity_times_mean_free_path_along_best_axis_1e-16_ohm_m2": 16.2, "resistivity_times_mean_free_path_along_worst_axis_1e-16_ohm_m2": 23.4}, "ground_state": {"method": "r²SCAN", "program": "dft", "energy_above_hull_meV_per_atom": 0, "magnetic_order": "none"}, "notes_on_the_results": {"notes": ["The plasma frequency is 3.84 eV along c, 3.64 along a and 3.22 along b, with a root mean square of 3.57. On their own k-mesh, these sums have 0.41 states per eV and atom at the Fermi level.", "The resistivity times λ is 16.2 × 10⁻¹⁶ Ω m² along c, 17.8 along a and 23.4 along b, with a harmonic mean of 18.7."]}, "run_times": {"this_property": ["r²SCAN single point with band energies, 8 runs (16 atoms, 180 k-points): from 14 s (bands at 64 k-points) to 57 s (bands at 320 k-points) on 16 vCPUs, summing to 4.5 min.", "BoltzTraP2, band interpolation and Boltzmann transport, 4 runs (16 atoms): from 3 s (8 bands, 64 irreducible k-points) to 12 s (8 bands, 972 irreducible k-points) on 4 vCPUs (AMD EPYC), summing to 27 s.", "Together these used 74 vCPU-minutes."]}}